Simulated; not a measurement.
{"material": "CuPd(110) on Mo₂B(101) (CuAl₂ structure)", "family": "metal films on borides", "design": {"metal": "CuPd(110)", "substrate": "Mo2B(101)"}, "interface": "CuPd(110) on Mo₂B(101) (CuAl₂ structure)", "metal_structure": "caesium chloride", "model": "A clean film on a clean face, at 0 K. It is strained to a common cell with at least six of its atoms to a layer, and never to a smaller one or a multiple of that, even where the two lattices match, so it usually meets the face at many different sites. The work of adhesion is the work to part them, or twice the metal's surface energy if that is less. The contact angle follows from it by the Young–Dupré equation.", "method": "r²SCAN+rVV10 with PAW at 450 eV, in the DFT code. The learned potential PET-MAD searched for the face's reconstruction and the film's placing, and DFT relaxed the lowest that it found, with the ceramic's lower half held and the film's outer layers rigid. There is no dipole correction. Each material's crystal and surface energy, and an insulator's band edges, were calculated once beforehand, and aren't among this design's timed runs.", "check_against_measurements": {"summary": "The work of adhesion was compared with published wetting, mostly read at second hand (Samsonov 1973, Passerone 2006 and 2007, and others). Nearly all is of liquid drops, whose works were divided by 0.78, the median ratio of the liquids' measured tensions to the calculated surface energies. On 18 pairs, changes were 1.21 J/m² off, against 1.36 for predicting none. All 18 were calculated to wet fully, though 13 were measured at over 90°, perhaps on oxidised faces. Each value is then twice the metal's surface energy, whatever the substrate. With one disputed pair, Cu on TiB₂, the method is no better than predicting no change. The height is unchecked. Those pairs are all on TiB₂, ZrB₂ and HfB₂, so the other borides are unchecked, as are films of Sb, Bi and compounds.", "properties": {"work of adhesion": {"bar": "missed, with an error in a change of 1.21 J/m² where at most 0.45 was allowed, and 55% of signs right where 80% were needed", "least_change_taken_as_resolved": "1.3 J/m²"}}}, "warnings": ["The film is perfectly ordered, and none of its elements is let gather at a face. Its contact angle is only formal."], "work_of_adhesion_J_per_m2": 3.9, "work_to_part_J_per_m2": 4.18, "work_to_part_before_sides_relax_J_per_m2": 4.63, "work_to_part_by_PET_MAD_J_per_m2": 3.46, "given_back_as_sides_relax_J_per_m2": {"film": 0.36, "ceramic": 0.08}, "contact_angle_degrees": 0, "metal_surface_energy_J_per_m2": 1.95, "ceramic_surface_energy_mean_of_both_faces_J_per_m2": 3.54, "first_layer_above_highest_ceramic_atom_angstrom": 1.87, "first_layer_to_nearest_ceramic_atom": {"Cu–Mo": {"least_angstrom": 2.41, "mean_angstrom": 2.54, "film_atoms": 8, "film_atoms_near_the_least": 8, "near_means_within_angstrom": 0.35}, "Cu–B": {"least_angstrom": 2.31, "mean_angstrom": 2.92, "film_atoms": 8, "film_atoms_near_the_least": 2, "near_means_within_angstrom": 0.35}, "Pd–Mo": {"least_angstrom": 2.59, "mean_angstrom": 2.66, "film_atoms": 8, "film_atoms_near_the_least": 8, "near_means_within_angstrom": 0.35}, "Pd–B": {"least_angstrom": 2.17, "mean_angstrom": 2.67, "film_atoms": 8, "film_atoms_near_the_least": 4, "near_means_within_angstrom": 0.35}}, "in_the_top_angstrom_of_a_cell_of_the_bare_face": "2 Mo and 1 B", "area_angstrom2": 100.7, "film_principal_strains": [0.0513, -0.0376], "angle_as_laid_between_film_shortest_in_plane_bond_and_face_shortest_repeat_degrees": 18.2, "k_mesh": [4, 2, 1], "crystals": ["Mo₂B is indexed in I4/mcm, with a = 5.530 Å, c = 4.740 Å, as DFT relaxed it. It started from the Crystallography Open Database's entry 1511240, which PET-MAD relaxed first.", "CuPd is indexed in Pm-3m, with a = 2.966 Å, as DFT relaxed it. It started from the Crystallography Open Database's entry 9008813, which PET-MAD relaxed first."], "structure_relaxed_by_PET_MAD": {"cell_angstrom": [[-5.801, 4.404, 0.0], [-5.46, -13.213, 0.0], [0.0, 0.0, 28.694]], "elements": ["Mo", "Mo", "Mo", "Mo", "Mo", "B", "B", "B", "B", "B", "Mo", "Mo", "Mo", "Mo", "Mo", "Mo", "Mo", "Mo", "Mo", "Mo", "B", "B", "B", "B", "B", "Mo", "Mo", "Mo", "Mo", "Mo", "Mo", "Mo", "Mo", "Mo", "Mo", "B", "B", "B", "B", "B", "Mo", "Mo", "Mo", "Mo", "Mo", "Mo", "Mo", "Mo", "Mo", "Mo", "B", "B", "B", "B", "B", "Mo", "Mo", "Mo", "Mo", "Mo", "Mo", "Mo", "Mo", "Mo", "Mo", "B", "B", "B", "B", "B", "Mo", "Mo", "Mo", "Mo", "Mo", "Mo", "Mo", "Mo", "Mo", "Mo", "B", "B", "B", "B", "B", "Mo", "Mo", "Mo", "Mo", "Mo", "Pd", "Pd", "Pd", "Pd", "Pd", "Pd", "Pd", "Pd", "Cu", "Cu", "Cu", "Cu", "Cu", "Cu", "Cu", "Cu", "Pd", "Pd", "Pd", "Pd", "Pd", "Pd", "Pd", "Pd", "Cu", "Cu", "Cu", "Cu", "Cu", "Cu", "Cu", "Cu", "Pd", "Pd", "Pd", "Pd", "Pd", "Pd", "Pd", "Pd", "Cu", "Cu", "Cu", "Cu", "Cu", "Cu", "Cu", "Cu", "Pd", "Pd", "Pd", "Pd", "Pd", "Pd", "Pd", "Pd", "Cu", "Cu", "Cu", "Cu", "Cu", "Cu", "Cu", "Cu"], "positions_angstrom": [[-6.365, -4.291, 5.5], [-1.792, -4.291, 5.5], [-3.021, 0.114, 5.5], [-9.709, -8.695, 5.5], [-5.136, -8.695, 5.5], [-5.353, -6.369, 5.777], [-6.581, -1.965, 5.777], [-2.009, -1.965, 5.777], [-3.237, 2.44, 5.777], [-9.925, -6.369, 5.777], [-2.966, -6.995, 5.97], [-4.194, -2.59, 5.97], [-5.422, 1.814, 5.97], [-6.31, -11.399, 5.97], [-7.538, -6.995, 5.97], [-4.111, -4.936, 7.101], [-5.339, -0.532, 7.101], [-0.766, -0.532, 7.101], [-7.455, -9.341, 7.101], [-8.683, -4.936, 7.101], [-6.345, -5.609, 7.365], [-7.573, -1.204, 7.365], [-3.001, -1.204, 7.365], [-4.229, 3.2, 7.365], [-5.117, -10.013, 7.365], [-5.263, -7.624, 7.744], [-6.491, -3.22, 7.744], [-1.918, -3.22, 7.744], [-3.147, 1.185, 7.744], [-9.835, -7.624, 7.744], [-2.985, -6.959, 8.937], [-4.213, -2.554, 8.937], [-5.441, 1.85, 8.937], [-6.329, -11.363, 8.937], [-7.557, -6.959, 8.937], [-7.643, -4.612, 9.232], [-3.071, -4.612, 9.232], [-4.299, -0.208, 9.232], [-5.528, 4.197, 9.232], [-6.415, -9.016, 9.232], [-5.357, -5.171, 9.521], [-6.585, -0.766, 9.521], [-2.013, -0.766, 9.521], [-8.701, -9.575, 9.521], [-4.129, -9.575, 9.521], [-5.322, -7.514, 10.768], [-6.556, -3.111, 10.755], [-1.983, -3.111, 10.774], [-3.21, 1.297, 10.753], [-9.896, -7.516, 10.775], [-8.805, -3.716, 10.974], [-4.238, -3.706, 10.982], [-5.46, 0.69, 10.965], [-0.891, 0.695, 10.978], [-7.576, -8.12, 10.969], [-3.148, -5.756, 11.349], [-4.36, -1.348, 11.345], [-5.603, 3.053, 11.35], [-6.479, -10.163, 11.351], [-7.712, -5.756, 11.353], [-5.457, -5.043, 12.524], [-6.688, -0.634, 12.515], [-2.121, -0.634, 12.522], [-8.801, -9.45, 12.53], [-4.237, -9.436, 12.536], [-4.377, -7.05, 12.984], [-5.591, -2.659, 12.907], [-6.837, 1.762, 12.964], [-7.718, -11.468, 12.931], [-8.949, -7.045, 12.952], [-6.617, -7.747, 13.132], [-7.85, -3.285, 13.147], [-3.269, -3.356, 13.162], [-4.507, 1.097, 13.128], [-5.388, -12.141, 13.154], [-3.231, -5.67, 14.488], [-4.44, -1.26, 14.365], [-5.677, 3.163, 14.414], [-6.572, -10.11, 14.438], [-7.772, -5.617, 14.352], [-5.395, -6.334, 14.416], [-6.627, -1.897, 14.51], [-2.018, -1.919, 14.426], [-8.786, -10.707, 14.511], [-9.93, -6.332, 14.501], [-4.283, -8.395, 14.869], [-5.573, -3.937, 14.836], [-6.696, 0.407, 14.819], [-2.23, 0.46, 14.851], [-8.782, -8.367, 14.822], [-10.986, -7.623, 16.166], [-9.794, -10.244, 16.69], [-16.909, -18.079, 16.892], [-13.269, -14.175, 16.848], [-9.331, -13.165, 16.821], [-12.888, -17.094, 16.719], [-14.218, -11.525, 16.238], [-11.717, -19.71, 16.43], [-12.458, -9.685, 16.858], [-11.597, -12.067, 17.077], [-13.276, -6.709, 16.876], [-15.107, -15.952, 17.007], [-10.958, -15.197, 16.714], [-14.477, -19.177, 16.666], [-15.765, -13.438, 17.012], [-13.437, -21.543, 17.116], [-13.292, -8.308, 18.94], [-12.502, -11.008, 19.069], [-8.19, -9.927, 19.045], [-15.969, -14.88, 19.068], [-11.614, -13.798, 18.984], [-15.145, -17.676, 18.94], [-10.991, -16.564, 18.955], [-14.488, -20.385, 19.011], [-10.75, -9.071, 18.819], [-9.936, -11.787, 18.954], [-16.948, -19.654, 18.891], [-13.423, -15.704, 18.961], [-14.961, -10.339, 18.825], [-12.656, -18.568, 18.818], [-14.179, -12.925, 18.918], [-17.655, -16.768, 18.974], [-11.368, -7.808, 21.097], [-10.6, -10.561, 21.097], [-17.596, -18.269, 21.097], [-14.098, -14.415, 21.097], [-9.833, -13.314, 21.097], [-13.33, -17.168, 21.097], [-14.866, -11.662, 21.097], [-12.563, -19.92, 21.097], [-13.117, -9.735, 21.097], [-12.349, -12.488, 21.097], [-13.885, -6.982, 21.097], [-15.847, -16.342, 21.097], [-11.582, -15.241, 21.097], [-15.079, -19.094, 21.097], [-16.615, -13.589, 21.097], [-14.312, -21.847, 21.097], [-13.501, -8.359, 23.194], [-12.733, -11.112, 23.194], [-8.468, -10.01, 23.194], [-16.231, -14.965, 23.194], [-11.965, -13.864, 23.194], [-15.463, -17.718, 23.194], [-11.198, -16.617, 23.194], [-14.695, -20.471, 23.194], [-10.984, -9.185, 23.194], [-10.217, -11.937, 23.194], [-17.212, -19.645, 23.194], [-13.714, -15.791, 23.194], [-15.25, -10.286, 23.194], [-12.947, -18.544, 23.194], [-14.482, -13.038, 23.194], [-17.98, -16.892, 23.194]]}, "structure_relaxed_by_DFT": {"cell_angstrom": [[-5.801, 4.404, 0.0], [-5.46, -13.213, 0.0], [0.0, 0.0, 28.694]], "elements": ["Mo", "Mo", "Mo", "Mo", "Mo", "B", "B", "B", "B", "B", "Mo", "Mo", "Mo", "Mo", "Mo", "Mo", "Mo", "Mo", "Mo", "Mo", "B", "B", "B", "B", "B", "Mo", "Mo", "Mo", "Mo", "Mo", "Mo", "Mo", "Mo", "Mo", "Mo", "B", "B", "B", "B", "B", "Mo", "Mo", "Mo", "Mo", "Mo", "Mo", "Mo", "Mo", "Mo", "Mo", "B", "B", "B", "B", "B", "Mo", "Mo", "Mo", "Mo", "Mo", "Mo", "Mo", "Mo", "Mo", "Mo", "B", "B", "B", "B", "B", "Mo", "Mo", "Mo", "Mo", "Mo", "Mo", "Mo", "Mo", "Mo", "Mo", "B", "B", "B", "B", "B", "Mo", "Mo", "Mo", "Mo", "Mo", "Pd", "Pd", "Pd", "Pd", "Pd", "Pd", "Pd", "Pd", "Cu", "Cu", "Cu", "Cu", "Cu", "Cu", "Cu", "Cu", "Pd", "Pd", "Pd", "Pd", "Pd", "Pd", "Pd", "Pd", "Cu", "Cu", "Cu", "Cu", "Cu", "Cu", "Cu", "Cu", "Pd", "Pd", "Pd", "Pd", "Pd", "Pd", "Pd", "Pd", "Cu", "Cu", "Cu", "Cu", "Cu", "Cu", "Cu", "Cu", "Pd", "Pd", "Pd", "Pd", "Pd", "Pd", "Pd", "Pd", "Cu", "Cu", "Cu", "Cu", "Cu", "Cu", "Cu", "Cu"], "positions_angstrom": [[-6.365, -4.291, 5.5], [-1.792, -4.291, 5.5], [-3.021, 0.114, 5.5], [-9.709, -8.695, 5.5], [-5.136, -8.695, 5.5], [-5.353, -6.369, 5.777], [-6.581, -1.965, 5.777], [-2.009, -1.965, 5.777], [-3.237, 2.44, 5.777], [-9.925, -6.369, 5.777], [-2.966, -6.995, 5.97], [-4.194, -2.59, 5.97], [-5.422, 1.814, 5.97], [-6.31, -11.399, 5.97], [-7.538, -6.995, 5.97], [-4.111, -4.936, 7.101], [-5.339, -0.532, 7.101], [-0.766, -0.532, 7.101], [-7.455, -9.341, 7.101], [-8.683, -4.936, 7.101], [-6.345, -5.609, 7.365], [-7.573, -1.204, 7.365], [-3.001, -1.204, 7.365], [-4.229, 3.2, 7.365], [-5.117, -10.013, 7.365], [-5.263, -7.624, 7.744], [-6.491, -3.22, 7.744], [-1.918, -3.22, 7.744], [-3.147, 1.185, 7.744], [-9.835, -7.624, 7.744], [-2.985, -6.959, 8.937], [-4.213, -2.554, 8.937], [-5.441, 1.85, 8.937], [-6.329, -11.363, 8.937], [-7.557, -6.959, 8.937], [-7.643, -4.612, 9.232], [-3.071, -4.612, 9.232], [-4.299, -0.208, 9.232], [-5.528, 4.197, 9.232], [-6.415, -9.016, 9.232], [-5.357, -5.171, 9.521], [-6.585, -0.766, 9.521], [-2.013, -0.766, 9.521], [-8.701, -9.575, 9.521], [-4.129, -9.575, 9.521], [-5.313, -7.534, 10.765], [-6.546, -3.13, 10.764], [-1.973, -3.125, 10.769], [-3.202, 1.277, 10.755], [-9.886, -7.53, 10.775], [-8.789, -3.725, 10.964], [-4.208, -3.721, 10.952], [-5.446, 0.678, 10.955], [-0.865, 0.684, 10.954], [-7.554, -8.133, 10.95], [-3.139, -5.766, 11.342], [-4.365, -1.366, 11.335], [-5.594, 3.045, 11.336], [-6.477, -10.175, 11.342], [-7.711, -5.771, 11.336], [-5.438, -5.068, 12.483], [-6.678, -0.673, 12.507], [-2.102, -0.655, 12.482], [-8.787, -9.479, 12.504], [-4.218, -9.471, 12.514], [-4.369, -7.079, 12.934], [-5.583, -2.681, 12.904], [-6.831, 1.746, 12.917], [-7.708, -11.494, 12.902], [-8.94, -7.066, 12.927], [-6.613, -7.772, 13.121], [-7.836, -3.316, 13.14], [-3.266, -3.376, 13.147], [-4.495, 1.069, 13.116], [-5.379, -12.168, 13.147], [-3.244, -5.702, 14.451], [-4.429, -1.27, 14.331], [-5.68, 3.138, 14.388], [-6.579, -10.13, 14.398], [-7.76, -5.641, 14.318], [-5.397, -6.339, 14.393], [-6.617, -1.906, 14.536], [-2.025, -1.918, 14.406], [-8.783, -10.714, 14.504], [-9.937, -6.337, 14.516], [-4.294, -8.394, 14.831], [-5.586, -3.958, 14.811], [-6.69, 0.422, 14.77], [-2.256, 0.448, 14.825], [-8.794, -8.374, 14.788], [-11.007, -7.62, 16.139], [-9.801, -10.225, 16.648], [-16.935, -18.094, 16.833], [-13.25, -14.182, 16.753], [-9.375, -13.193, 16.783], [-12.919, -17.124, 16.665], [-14.21, -11.517, 16.207], [-11.712, -19.716, 16.398], [-12.47, -9.681, 16.81], [-11.593, -12.042, 17.005], [-13.309, -6.721, 16.824], [-15.108, -15.935, 16.937], [-10.969, -15.243, 16.662], [-14.489, -19.189, 16.614], [-15.747, -13.45, 16.94], [-13.425, -21.532, 17.051], [-13.33, -8.323, 18.852], [-12.565, -11.029, 18.973], [-8.218, -9.928, 18.948], [-16.017, -14.889, 18.969], [-11.622, -13.8, 18.877], [-15.161, -17.676, 18.841], [-11.038, -16.599, 18.86], [-14.562, -20.414, 18.909], [-10.802, -9.106, 18.756], [-9.972, -11.781, 18.874], [-16.996, -19.668, 18.807], [-13.455, -15.695, 18.869], [-15.013, -10.376, 18.748], [-12.716, -18.604, 18.744], [-14.209, -12.961, 18.826], [-17.692, -16.777, 18.895], [-11.349, -7.805, 20.988], [-10.581, -10.558, 20.988], [-17.577, -18.266, 20.988], [-14.079, -14.412, 20.988], [-9.814, -13.311, 20.988], [-13.311, -17.165, 20.988], [-14.847, -11.659, 20.988], [-12.544, -19.917, 20.988], [-13.098, -9.732, 20.988], [-12.33, -12.485, 20.988], [-13.866, -6.979, 20.988], [-15.828, -16.339, 20.988], [-11.562, -15.238, 20.988], [-15.06, -19.092, 20.988], [-16.596, -13.586, 20.988], [-14.292, -21.844, 20.988], [-13.482, -8.356, 23.086], [-12.714, -11.108, 23.086], [-8.448, -10.007, 23.086], [-16.212, -14.962, 23.086], [-11.946, -13.861, 23.086], [-15.444, -17.715, 23.086], [-11.178, -16.614, 23.086], [-14.676, -20.468, 23.086], [-10.965, -9.182, 23.086], [-10.197, -11.934, 23.086], [-17.193, -19.642, 23.086], [-13.695, -15.788, 23.086], [-15.23, -10.283, 23.086], [-12.927, -18.541, 23.086], [-14.463, -13.035, 23.086], [-17.96, -16.889, 23.086]]}, "work_of_adhesion_is_capped": "The calculated work to part is larger than the metal's own work of cohesion, so the work of adhesion is the latter. The work to part is the interface's, and a margin of under about 0.1 J/m² doesn't settle which would break first.", "run_times": ["search of a film's placings with PET-MAD (154 atoms): 91 s on 16 vCPUs (AMD EPYC).", "r²SCAN+rVV10 relaxation of a slab, 5 runs (64 to 154 atoms): 75 to 673 s each on 16 vCPUs (Intel Xeon)."]}